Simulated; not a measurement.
{"material": "amorphous Ge₁₃Te₅₅Se₃₂", "nominal_atomic_percent": {"Ge": 13.0, "Se": 32.0, "Te": 55.0}, "how_its_cells_were_made": "A learned potential (a NEP) cooled 6 melts of about 100 atoms (starting temperature 1200 K) at 0.7 K/ps, under 0.3 GPa, and another, PET-MAD, annealed them. VASP, in r²SCAN+rVV10 without spin, then relaxed each glass's atoms and volume at 0 K. The melts were cooled under a load, which was chosen to bring six trial glasses near their measured densities. So fast a quench leaves more disorder than a real glass has, and the composition may really crystallise or unmix.", "cell": "Number 3 of 6. One cell's values scatter about the glass's.", "atoms_in_the_cell": {"Ge": 13, "Se": 32, "Te": 55}, "structure": {"method": "A learned potential's quench, last relaxed in r²SCAN+rVV10 by our DFT code.", "cubic_cell_side_angstrom": 14.975, "positions_angstrom": {"Ge": [[7.18, 8.16, 9.6], [7.48, 5.96, 5.25], [8.17, 12.75, 1.65], [10.73, 5.96, 5.56], [10.21, 8.16, 12.2], [10.59, 7.28, 8.95], [2.05, 6.53, 10.23], [7.53, 0.63, 1.26], [13.74, 6.21, 3.15], [2.43, 3.3, 8.58], [7.18, 4.04, 2.06], [9.37, 11.13, 13.91], [4.71, 6.06, 7.88]], "Se": [[4.48, 12.13, 4.19], [11.36, 0.18, 12.8], [7.31, 10.18, 14.72], [11.12, 2.02, 5.51], [12.17, 6.8, 7.25], [7.53, 10.54, 2.14], [5.82, 2.24, 1.31], [11.65, 8.78, 10.43], [2.64, 7.26, 8.05], [7.65, 5.75, 0.51], [8.15, 14.44, 3.31], [5.77, 7.37, 6.2], [9.26, 3.15, 2.73], [8.8, 8.38, 7.88], [2.71, 4.34, 10.67], [6.02, 6.06, 9.85], [12.57, 7.72, 1.75], [10.29, 12.61, 0.53], [12.73, 9.35, 5.14], [11.03, 9.43, 13.99], [4.35, 3.81, 7.22], [4.96, 4.03, 13.33], [12.37, 4.68, 4.37], [6.04, 4.5, 4.09], [10.5, 5.84, 12.62], [7.91, 8.68, 11.84], [6.69, 13.74, 0.08], [0.36, 7.28, 4.56], [2.61, 1.01, 9.18], [9.16, 12.02, 11.68], [14.73, 7.08, 10.29], [9.0, 4.63, 6.58]], "Te": [[12.27, 13.47, 3.33], [8.63, 0.91, 8.4], [1.36, 6.39, 14.12], [7.27, 1.78, 6.18], [6.17, 2.05, 10.24], [10.6, 11.78, 8.16], [0.03, 9.61, 14.23], [2.52, 10.91, 5.34], [9.64, 5.21, 10.18], [3.02, 7.81, 12.3], [2.21, 5.52, 4.39], [7.27, 3.17, 12.49], [12.37, 1.42, 3.36], [10.93, 2.56, 12.2], [9.41, 12.49, 5.71], [2.17, 1.47, 0.41], [8.81, 14.5, 11.99], [3.42, 13.84, 2.64], [14.62, 1.23, 6.84], [12.29, 3.08, 9.76], [13.45, 10.72, 3.11], [10.97, 14.88, 7.0], [4.95, 0.19, 6.48], [3.44, 6.08, 1.94], [5.81, 14.31, 11.04], [0.87, 10.52, 10.17], [4.01, 9.87, 0.61], [3.92, 0.68, 13.15], [13.27, 12.3, 7.59], [3.1, 13.1, 13.92], [14.58, 0.98, 14.53], [13.75, 12.05, 11.15], [5.27, 9.88, 9.14], [1.77, 13.09, 6.87], [3.6, 1.19, 4.36], [1.39, 10.07, 1.56], [4.78, 8.34, 2.76], [4.52, 11.62, 12.17], [0.21, 1.34, 3.98], [1.03, 1.03, 11.26], [0.12, 4.48, 1.71], [7.53, 10.41, 5.42], [5.52, 6.37, 14.09], [6.72, 11.75, 7.79], [14.46, 12.33, 13.8], [14.18, 5.64, 12.39], [13.07, 3.71, 14.86], [14.34, 9.79, 7.15], [13.63, 0.66, 9.82], [11.14, 5.94, 0.64], [9.79, 1.82, 0.6], [9.23, 7.37, 3.95], [0.05, 13.32, 3.63], [2.7, 12.44, 9.47], [0.19, 3.85, 7.32]]}}, "density": {"method": "The volume that VASP's r²SCAN+rVV10 gave after the learned potential's quench.", "known_error": "It was about 4% under the measured density in 32 chalcogenide glasses and films.", "g_per_cm3": 5.19}, "thermal_conductivity": {"method": "Calculated by the harmonic theory of Allen and Feldman, in r²SCAN+rVV10 without spin, by our plane-wave PAW DFT code. That relaxed the cell's atoms again at its volume, to 0.003 eV/Å, and found its force constants by perturbation theory, at 300 eV and Γ. They were interpolated to 4×4×4 wavevectors. The long-ranged forces of the Born charges are left out in this cell, where the filled and empty levels at that k-point, which may be a defect's, lie within 0.5 eV, and the levels there are smeared by 0.05 eV. A mode's diffusivity sums its couplings to the others by the heat flux, and we gave that sum's delta function a Gaussian's standard deviation of 0.29 meV, which is four spacings of the lower half of the modes. The modes have Bose–Einstein statistics, and the structure is frozen at every temperature. Anharmonicity, the long free paths of sound waves, any electrons' heat and a film's interfaces are left out.", "known_error": "It usually reads low, and it failed its check on changes. For about 35 chalcogenide glasses and films at room temperature, it gave a median of about 0.75 of the measured value, and 0.6 to 1.15 for eight in ten. Most bulk selenides read about 0.7, as did Ge₂Sb₂Te₅, the best-measured film, while one laboratory's films and two Te-rich glasses mostly read high. It followed the changes among bulk Ge–Ga–Se glasses, but among like tellurides it did worse than assuming none. Other temperatures are unchecked, and many such glasses soften or crystallise below 600 K.", "at_300_k_w_per_m_k": 0.128, "along_x_y_and_z_at_300_k_w_per_m_k": [0.132, 0.121, 0.132], "by_temperature_w_per_m_k": {"100 K": 0.121, "150 K": 0.125, "200 K": 0.127, "250 K": 0.128, "300 K": 0.128, "400 K": 0.129, "500 K": 0.129, "600 K": 0.129}}, "run_times": ["r²SCAN+rVV10 relaxation, perturbation theory and Allen–Feldman sums in our DFT code (100 atoms): 3,179 s on 16 vCPUs (AMD EPYC)."]}